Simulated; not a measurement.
{"material": "amorphous Mg₄₀B₂₁Ti₂₁Zr₁₈", "nominal_atomic_percent": {"B": 21.0, "Mg": 40.0, "Ti": 21.0, "Zr": 18.0}, "how_its_cells_were_made": "The learned potential PET-MAD-S 1.6 cooled 6 melts of about 99 atoms (starting temperature 3000 to 3700 K) at 82 to 100 K/ps, with its pressure corrected to DFT's, to 45% of their starting temperature, and then to 300 K in a few ps. VASP, in r²SCAN at one k-point, without spin, then relaxed each glass's atoms and volume at 0 K. So fast a quench leaves more disorder than a real glass has, and the composition may really crystallise or unmix.", "caution": "Some of these results are doubtful; see the notes after them.", "cell": "Number 5 of 6. One cell's values scatter about the glass's.", "atoms_in_the_cell": {"B": 22, "Mg": 41, "Ti": 21, "Zr": 18}, "structure": {"method": "A learned potential's quench, relaxed in r²SCAN by VASP.", "cubic_cell_side_angstrom": 12.247, "positions_angstrom": {"B": [[3.91, 0.16, 4.83], [4.36, 0.14, 3.22], [12.15, 9.4, 3.13], [11.47, 9.85, 1.66], [7.23, 6.97, 10.65], [2.75, 8.55, 2.29], [10.52, 8.86, 0.63], [2.53, 11.86, 5.61], [6.46, 8.46, 10.82], [2.87, 1.34, 5.63], [3.79, 4.72, 5.13], [2.96, 6.92, 1.5], [8.86, 6.66, 10.57], [1.7, 9.67, 10.54], [10.1, 9.44, 11.25], [2.41, 2.92, 2.45], [4.8, 8.88, 10.72], [2.19, 10.79, 11.87], [5.56, 8.86, 0.16], [1.04, 8.11, 10.98], [3.18, 12.04, 2.13], [1.49, 8.79, 3.45]], "Mg": [[10.11, 5.43, 9.0], [11.53, 1.63, 4.59], [11.38, 1.0, 11.92], [2.44, 5.68, 6.93], [1.17, 3.82, 9.08], [8.65, 2.77, 8.66], [9.05, 0.26, 3.66], [11.67, 3.94, 6.76], [0.16, 2.47, 1.94], [10.2, 6.11, 1.52], [8.36, 1.47, 11.19], [7.47, 12.11, 8.46], [8.62, 6.72, 4.15], [2.29, 10.37, 7.54], [9.46, 2.65, 1.49], [0.74, 11.76, 9.75], [2.66, 1.57, 9.57], [10.58, 4.29, 3.88], [6.85, 0.75, 1.55], [4.81, 0.98, 11.56], [8.32, 10.14, 6.34], [4.11, 7.98, 6.47], [3.8, 4.83, 9.55], [0.61, 10.76, 4.83], [5.53, 2.35, 9.14], [11.29, 1.88, 9.2], [6.21, 8.95, 4.72], [7.35, 7.21, 6.93], [8.59, 4.57, 6.31], [5.72, 6.05, 4.41], [6.93, 10.11, 2.16], [11.13, 10.63, 7.17], [7.14, 5.58, 1.76], [1.11, 5.1, 2.06], [10.36, 7.56, 6.8], [1.01, 8.09, 6.54], [6.0, 3.5, 12.21], [9.72, 0.89, 6.68], [7.16, 3.14, 3.61], [6.86, 2.02, 6.38], [11.97, 7.05, 4.18]], "Ti": [[3.54, 10.3, 3.91], [4.92, 7.9, 2.18], [11.59, 11.88, 2.42], [12.2, 10.19, 11.87], [12.0, 9.07, 9.33], [4.39, 10.81, 0.91], [1.97, 6.11, 11.6], [2.84, 6.94, 3.95], [8.73, 4.82, 11.56], [5.5, 7.13, 9.1], [1.99, 0.77, 3.58], [2.88, 8.04, 9.47], [2.01, 0.61, 0.45], [2.97, 8.69, 12.21], [0.49, 6.57, 9.2], [3.24, 2.98, 7.05], [10.1, 11.28, 9.92], [10.95, 7.27, 11.19], [4.19, 1.86, 1.83], [1.57, 10.52, 1.92], [4.49, 2.39, 4.55]], "Zr": [[1.76, 3.59, 4.63], [7.07, 5.04, 9.43], [4.07, 4.81, 2.37], [0.51, 7.81, 1.38], [9.42, 11.08, 0.73], [5.69, 9.63, 8.44], [5.07, 6.51, 11.84], [11.77, 4.35, 11.62], [6.27, 11.98, 4.56], [9.79, 9.36, 3.27], [1.01, 0.89, 6.95], [3.71, 10.99, 10.09], [8.18, 8.11, 0.3], [6.72, 10.8, 11.21], [8.64, 8.7, 9.4], [5.46, 4.68, 6.88], [4.47, 0.17, 7.1], [2.64, 3.38, 12.16]]}}, "density": {"method": "The volume that VASP's r²SCAN gave after the learned potential's quench.", "known_error": "Against 31 measured amorphous metals it was 3% high on average, and its root-mean-square error in a change was 9%.", "g_per_cm3": 3.51}, "resistivity": {"method": "Calculated by the Kubo–Greenwood formula, in r²SCAN without spin, by our plane-wave PAW DFT code, at 500 eV on a shifted 3×3×3 mesh. The formula's delta function is broadened to a half-width of 0.1 eV at 1/e of its height. The conductivity is averaged over the axes. The structure is VASP's relaxed one, with no thermal motion, so the temperature enters only by the Fermi function. Spin–orbit coupling, localisation beyond the cell, and a real sample's impurities, voids and surfaces are left out.", "known_error": "It narrowly missed our bar on 93 measured amorphous metals with under 40% of Mn, Fe and Co. It was about 10% low on average, and the root-mean-square error of the logarithm was 26% (32% among films), against 53% for one constant. By a split made afterwards, the 71 that are based on transition metals give 21% against 28%, with 83% of clearly different pairs in the right order, where our bar is 85%. All ten that measure over 300 µΩ cm came out at 0.4 to 0.7 of that. Only one of the 93 held nitrogen, and none was a boride or phosphide of an early transition metal.", "cautions": ["Some of these results are doubtful; see the notes after them."], "at_300_k_microohm_cm": 203.0, "at_other_broadenings_microohm_cm": {"0.05 eV": 226.0, "0.2 eV": 193.0, "0.4 eV": 184.0}, "notes_on_the_results": {"cautions": ["In this cell, the program found no broadening at which the conductivity is level at 300 K.", "The ten checked alloys that were calculated at over 200 µΩ cm came out at 0.5 to 1.4 of their measured values, and mostly too low."]}}, "density_of_states": {"method": "Our sums over the same levels, in r²SCAN without spin, by our plane-wave PAW DFT code, each broadened by exp(−x²/s²) with s = 0.15 eV, and counting both spins.", "known_error": "It wasn't checked against measurements. A measured Sommerfeld coefficient is larger than the bare one, by the electrons' coupling to vibrations and spins.", "at_the_fermi_level_per_ev_and_atom": 0.63}, "notes_on_the_results": {"caution": ["Some or all of this alloy's cells have partly unmixed, into domains about as wide as a cell. So the values can depend on the cell's size, and needn't be a uniform glass's."]}, "run_times": ["r²SCAN ground state and Kubo–Greenwood sums in our DFT code (102 atoms): 235 s on 16 vCPUs (AMD EPYC)."]}